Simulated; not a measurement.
{"formula": "Sr2Ca2P2O", "space_group": "I4/mmm", "property": "Seebeck coefficient against doping and temperature", "of": {"carriers": "electrons"}, "method": {"name": "Boltzmann equation at a constant relaxation time, on r²SCAN's bands with spin–orbit coupling", "program": "The DFT code and BoltzTraP2 26.3.1", "known_error": "In our only tests with gaps over 1 eV in r²SCAN, on three oxides and TiCoSb, whose gaps reach 2.2 eV, it fell short of all 14 measured coefficients, typically by a third."}, "notes": ["BoltzTraP2 interpolated the bands from 119 k-points that symmetry leaves distinct, and misses further points near the edges by about 1 meV.", "Each mass is that of one parabolic band with as many electrons and the same conductivity or Seebeck coefficient.", "The values without an axis are for grains of all orientations side by side.", "While one sign of carrier conducts, the coefficient depends on how the relaxation time changes with energy, and not on its length. The second set of values has scattering in proportion to the density of states, which in doped crystals missed measurements by more, nearly always falling short, and sometimes had the wrong sign.", "The highest power factor is sought among the dopings of 10¹⁷ to 10²¹ per cm³ that give the coefficient the carriers' own sign, and leave the Fermi level within 0.5 eV of the gap.", "Doping only moves the Fermi level in the static crystal's bands, which is crude at 10²¹ per cm³. Phonon drag and polarons are left out, and whether the crystal can be so doped or so heated isn't calculated.", "The remaining notes are on the crystal's structure and ground state.", "The gap in r²SCAN is typically 20 to 30% too narrow, by our tests."], "caution": "Some of these results are doubtful; see the notes after them.", "values": {"net_doping_per_cm3": [1e+18, 1e+19, 1e+20, 1e+21], "seebeck_coefficient_microvolt_per_K": {"300 K": [-362, -177, -53, null], "600 K": [-455, -261, -101, null], "900 K": [-512, -316, -141, null]}, "seebeck_coefficient_with_scattering_by_density_of_states_microvolt_per_K": {"300 K": [-310, -132, -24, null], "600 K": [-398, -207, -53, null], "900 K": [-450, -255, -82, null]}, "seebeck_coefficient_by_axis_microvolt_per_K": {"a": {"300 K": [-362, -176, -53, null], "600 K": [-455, -262, -102, null], "900 K": [-513, -318, -144, null]}, "c": {"300 K": [-365, -179, -52, null], "600 K": [-454, -260, -89, null], "900 K": [-498, -301, -113, null]}}, "conductivity_over_relaxation_time_1e18_per_ohm_m_s": {"300 K": [0.09, 0.88, 7.5, null], "600 K": [0.083, 0.82, 7.2, null], "900 K": [0.076, 0.75, 6.7, null]}, "conductivity_over_relaxation_time_by_axis_1e18_per_ohm_m_s": {"a": {"300 K": [0.12, 1.2, 10, null], "600 K": [0.11, 1.1, 9.7, null], "900 K": [0.1, 1.0, 9.1, null]}, "c": {"300 K": [0.027, 0.27, 2.3, null], "600 K": [0.025, 0.25, 2.2, null], "900 K": [0.022, 0.22, 1.9, null]}}, "undoped_seebeck_coefficient_microvolt_per_K": {"900 K": -384}, "undoped_seebeck_coefficient_with_scattering_by_density_of_states_microvolt_per_K": {"900 K": -808}, "undoped_seebeck_coefficient_by_axis_microvolt_per_K": {"a": {"900 K": -380}, "c": {"900 K": -418}}, "undoped_conductivity_over_relaxation_time_1e18_per_ohm_m_s": {"900 K": 0.00083}, "undoped_conductivity_over_relaxation_time_by_axis_1e18_per_ohm_m_s": {"a": {"900 K": 0.0011}, "c": {"900 K": 0.00024}}, "undoped_carriers_of_each_sign_per_cm3": {"900 K": 8000000000000000.0}, "fermi_level_above_the_conduction_band_bottom_eV": {"300 K": [-0.04, 0.03, 0.19, null], "600 K": [-0.15, -0.02, 0.18, null], "900 K": [-0.27, -0.09, 0.15, null]}, "conductivity_mass_in_electron_masses": {"300 K": [0.31, 0.32, 0.37, null], "600 K": [0.34, 0.34, 0.39, null], "900 K": [0.37, 0.38, 0.42, null]}, "seebeck_mass_in_electron_masses": {"300 K": [0.36, 0.36, 0.38, null], "600 K": [0.37, 0.37, 0.39, null], "900 K": [0.38, 0.39, 0.4, null]}, "highest_power_factor_over_relaxation_time_1e10_W_per_m_K2_s": {"300 K": 2.9, "600 K": 7.7, "900 K": 13}, "doping_at_that_power_factor_per_cm3": {"300 K": 2e+19, "600 K": 5e+19, "900 K": 9e+19}, "seebeck_coefficient_at_that_power_factor_microvolt_per_K": {"300 K": -132, "600 K": -142, "900 K": -146}, "gap_of_these_bands_eV": 1.48}, "structure": {"cell": {"a": 4.56, "c": 15.808}, "sites": [["Sr", "4e", 0, 0, 0.1716], ["Ca", "4c", 0, 0.5, 0], ["P", "4e", 0, 0, 0.369], ["O", "2a", 0, 0, 0]], "relaxed_in": "r²SCAN", "starting_structure": "a calculated one, made by putting other elements into a structure from the Materials Project or the Crystallography Open Database and relaxing it with the learned potential PET-OMat"}, "ground_state": {"method": "r²SCAN", "program": "dft", "energy_above_hull_meV_per_atom": 0, "magnetic_order": "none"}, "notes_on_the_results": {"notes": ["The bands have a gap of 1.48 eV, against a gap of 1.51 eV without spin–orbit coupling.", "Within 0.3 eV of their bottom, the conduction bands have minima at the zone-boundary point k = (0, 0, 1) (one valley). Here k is in the reciprocal axes of the conventional cell. Valleys with a barrier of under 15 meV between them count as one.", "The undoped values hang on the gap, and the coefficient above all on the assumption that electrons and holes have the same relaxation time. At 900 K they hold only for a perfect crystal, since a real one's defects can outnumber so few carriers. At 900 K the coefficient can be tens of μV/K off, since the sums count no state over 18 kT from the Fermi level. At 300 and 600 K the gap is too wide for the sums to give them.", "A null Seebeck coefficient at one doping is where the Fermi level would lie over 0.5 eV beyond the gap, which wasn't calculated."]}, "run_times": {"this_property": ["r²SCAN+SOC single point with band energies, 3 runs (7 atoms, 75 k-points): from 10 s (bands at 58 k-points) to 11 s (bands at 51 k-points) on 16 vCPUs (AMD EPYC), summing to 32 s.", "BoltzTraP2, band interpolation and Boltzmann transport (7 atoms, 7 bands, 119 irreducible k-points): 5 s on 4 vCPUs (Intel Xeon).", "BoltzTraP2, band interpolation and search for valleys (7 atoms, 7 bands, 119 irreducible k-points): 3 s on 4 vCPUs (Intel Xeon).", "Together these used 9.1 vCPU-minutes."]}}